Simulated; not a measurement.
{"formula": "Ba7Zr(BO3)6", "space_group": "R-3", "property": "point defect", "of": {"defect": "Be on B's site"}, "method": {"name": "HSE06 supercell at one k-point, with the atoms held where r²SCAN left them after a search in PBEsol, and corrected for its size", "program": "VASP 6.6.1, with our DFT code for the band gap and the permittivities, and pydefect 0.10.1 for the correction"}, "notes": ["Charges from +1 to −1 were calculated, in a supercell of 64 atoms whose images lie 10.0 Å apart. There, at one mean-value k-point, away from Γ, VASP relaxed eight defect structures with PBEsol, and then, with r²SCAN, the best at each charge that the defect held. A relaxation stops, often at its first step in the second functional, once it is predicted to gain under 4 meV more in the first or 8 meV in the second, and that gain is counted. One that runs out of steps may have up to 50 meV left. The size correction (after Kumagai and Oba) uses a static permittivity of 12.1 to 12.5 by axis.", "This Be has no valence electron left to give once the defect's charge is −1, so at +1 the further holes are on the host's atoms. Only the nearest neighbours are listed, so longer bonds may be left out.", "The remaining notes are on the crystal's structure and ground state.", "The gap in r²SCAN is typically 20 to 30% too narrow, by our tests."], "caution": "Some of these results are doubtful; see the notes after them.", "structure": {"cell": {"a": 13.146, "c": 9.697}, "sites": [["Ba", "3a", 0, 0, 0], ["Ba", "18f", 0.0396, 0.4667, 0.309], ["Zr", "3b", 0, 0, 0.5], ["B", "18f", 0.0583, 0.1952, 0.248], ["O", "18f", -0.0032, 0.7459, 0.7961], ["O", "18f", 0.0382, 0.1495, 0.3839], ["O", "18f", 0.0443, 0.8656, 0.1677]], "relaxed_in": "r²SCAN", "starting_structure": "a guess, made by putting other elements into another crystal's structure, and relaxing or resizing it with learned potentials"}, "values": {"host_band_gap_eV": 5.74, "stable_charges": [1, 0, -1], "transition_levels": [{"charges": "+1/0", "above_valence_band_eV": 0.75, "below_conduction_band_eV": 4.99}, {"charges": "0/-1", "above_valence_band_eV": 1.25, "below_conduction_band_eV": 4.49}]}, "ground_state": {"method": "r²SCAN", "program": "our DFT code", "energy_above_hull_meV_per_atom": 0, "magnetic_order": "none"}, "notes_on_the_results": {"notes": ["VASP then ran HSE06 on three of the defect's structures and on the perfect cell, with the atoms held. Those are the states that were stable in r²SCAN or might become so, and the hybrid hasn't tested any other charge. The valence-band top is the perfect cell's highest level, moved by r²SCAN's step from its k-point to the true top, and the gap of 5.7 eV is HSE06's by our DFT code.", "As the Fermi level rises through the gap, the defect's charge goes from +1 to 0, then −1. (+1/0) lies 0.75 eV above the valence-band top and 4.99 eV below the conduction-band bottom. (0/−1) lies 1.25 eV above the valence-band top and 4.49 eV below the conduction-band bottom.", "Counting from the valence-band top, the study from r²SCAN's energies, in the same gap, has (+1/0) at 0.47 eV; (0/−1) at 1.33 eV.", "At a charge of −1, it has 3 O at 1.52 to 1.58 Å, where B had 3 O at 1.37 to 1.42 Å. At a charge of 0, with one unpaired electron and 94% of the atoms' spin on two O, it has 3 O at 1.51 Å, where B had 3 O at 1.37 to 1.42 Å. At a charge of +1, it has 3 O at 1.43 to 1.54 Å, where B had 3 O at 1.37 to 1.42 Å, and lies 0.4 Å off the site, and two O have formed a bond of 1.56 Å.", "In the study in r²SCAN, the last hole at a charge of +1 is bound hardly more deeply, if at all, than one that traps itself in the perfect crystal, which gains 0.95 eV with its self-interaction avoided. So it may belong or pass to the host, and that charge may not be stable. HSE06 often makes so wide a gap too narrow, by a few tenths of an eV or, in the widest, by over 2 eV, so levels may lie further from one edge or both than is given, and one just inside the true gap may be missed."], "on_the_method": {"known_error": "Only two deep acceptors' levels were checked, which were 0.06 and 0.13 eV deeper than measured."}}, "run_times": {"this_property": ["Our DFT code, r²SCAN single point (32 atoms, 3×3×3 k-mesh): 19 s on 4 vCPUs (Intel Xeon).", "Our DFT code, HSE06 single point with band energies (32 atoms, 3×3×3 k-mesh, bands at 1 k-point): 2.6 min on 16 vCPUs (AMD EPYC).", "Our DFT code, r²SCAN single point with band energies (32 atoms, 54 k-points, bands at 4 k-points): 10 s on 16 vCPUs (AMD EPYC).", "Our DFT code, r²SCAN DFPT Γ-point phonons, permittivity and Born charges with their ground state (32 atoms, 3×3×3 k-mesh, further k-points of its own for the field's response): 58 s on 16 vCPUs (AMD EPYC).", "pydefect, finite-size charge corrections, 9 runs: 2 to 4 s each on 4 vCPUs (AMD EPYC), summing to 27 s.", "Its runs, timed or not, include those on the perfect crystal, and the semilocal search for the defect's structures."]}}